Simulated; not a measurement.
{"formula": "Sr2PdCu3Ge4", "space_group": "P-4m2", "property": "Bader charges", "method": {"name": "r²SCAN, with Bader's analysis of the density", "program": "our DFT code", "known_error": "In our tests on over 100 crystals, our DFT code's and VASP's mean charges of an element differed by 0.01 e in the median, and by about 0.3 e at most, in perchlorates, where our DFT code's match a calculation with all the electrons."}, "notes": ["Sites are numbered by element in the order of the structure's list, and are given only where an element's atoms differ by 0.05 e or more.", "A Bader charge is not an oxidation state: in a salt it's usually smaller, and in an alloy it also counts how the atoms share the space.", "Our own script averages the atoms' charges, and gives any maximum of the density on a bond between two like atoms of a non-metal or metalloid to those atoms.", "Electrons between the atoms, as in an electride, count as an atom's unless the density has a maximum there."], "structure": {"cell": {"a": 4.302, "c": 10.141}, "sites": [["Sr", "2g", 0, 0.5, 0.2507], ["Pd", "1a", 0, 0, 0], ["Cu", "1b", 0.5, 0.5, 0], ["Cu", "2g", 0, 0.5, 0.6268], ["Ge", "1c", 0.5, 0.5, 0.5], ["Ge", "1d", 0, 0, 0.5], ["Ge", "2g", 0, 0.5, 0.8731]], "relaxed_in": "r²SCAN", "starting_structure": "a calculated one from the Alexandria database"}, "values": {"mean_charges_e": {"Sr": 1.38, "Pd": -0.65, "Cu": -0.24, "Ge": -0.35}, "charges_of_unlike_sites_e": {"Cu1": -0.12, "Cu2": -0.3}, "mean_basin_volumes_Å3": {"Sr": 17.9, "Pd": 20.6, "Cu": 16.1, "Ge": 20.8}}, "ground_state": {"method": "r²SCAN", "program": "our DFT code", "energy_above_hull_meV_per_atom": 45, "magnetic_order": "none"}, "run_times": {"this_property": ["Our DFT code, r²SCAN single point with Bader charges (10 atoms, 486 k-points): 54 s on 4 vCPUs (AMD EPYC)."]}}